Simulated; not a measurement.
{"formula": "Hf", "space_group": "P6_3/mmc", "property": "sound speeds, the Debye temperature, and rough estimates of the thermal conductivity", "method": {"name": "Christoffel's equation for sound, starting from the crystal as relaxed in r²SCAN+D4", "program": "dft", "run_in": "r²SCAN+D4", "by_quantity": ["Debye temperature, longitudinal speed of sound, transverse speed of sound: r²SCAN+D4, from the elastic constants"], "in_general": "The elastic constants, from strained cells in the ground state's own method, give the speeds and the Debye temperature. Cahill's model gives the conductivity of a glass, and Slack's formula a rough one for the crystal, with no scattering calculated and the anharmonicity guessed from Poisson's ratio. In our test on 51 measured crystals, with r²SCAN's elastic constants, Slack's was typically off by a factor of 2.6, either way. The ground state's own program gives the stresses. Our own scripts fit the elastic constants to them, and apply the published formulas."}, "values": {"longitudinal_sound_speed_of_a_polycrystal_in_km/s": 3.82, "shear_sound_speed_of_a_polycrystal_in_km/s": 2.16, "Debye_mean_of_the_sound_speeds_in_km/s": 2.4, "highest_sound_speed_in_any_direction_in_km/s": 3.93, "lowest_sound_speed_in_any_direction_in_km/s": 2.13, "acoustic_impedance_of_a_polycrystal_in_MRayl": 50.9, "Debye_temperature_from_the_elastic_constants_in_K": 254, "least_lattice_thermal_conductivity_at_300_K_by_Cahill's_model_in_W/(m_K)": 0.55, "lattice_thermal_conductivity_at_300_K_by_Slack's_formula_in_W/(m_K)": null}, "structure": {"cell": {"a": 3.194, "c": 5.041}, "sites": [["Hf", "2c", "1/3", "2/3", 0.25]], "relaxed_in": "r²SCAN+D4", "starting_structure": "a measured one from the Crystallography Open Database"}, "notes_on_the_results": {"notes": ["Sound, from the elastic constants by the DFT code's r²SCAN+D4: in a polycrystal 3.82 km/s lengthwise and 2.16 in shear, from a bulk modulus of 111 GPa, a shear modulus of 62.3 GPa and a density of 13.31 g/cm³. Its acoustic impedance is 50.9 MRayl.", "The three waves' speeds in km/s are 3.81, 2.14 and 2.13 along a; 3.93, 2.14 and 2.14 along c. Over all directions they range from 2.13 to 3.93.", "Debye temperature: 254 K, from a mean speed of 2.40 km/s, which is over the single crystal's directions and weights the slowest waves most.", "Cahill's model gives 0.55 W/(m K) at 300 K for the conductivity that its lattice would have as a glass, which is roughly the least that it could have.", "In r²SCAN+D4 it is a metal, whose electrons carry and scatter heat, so Slack's estimate is left out.", "A scan of these strained cells with the program dftd4 found no sharp step in D4."]}, "run_times": {"this_calculation": ["r²SCAN+D4 relaxation in a fixed cell for the elastic constants, 5 runs (2 atoms, 10,816 k-points): from 5 s (1 step) to 54 s (3 steps) on 16 vCPUs, summing to 2.0 min.", "dftd4, D4 dispersion coefficients under strain (2 atoms): 1 s on 4 vCPUs (AMD EPYC).", "Together these used 32 vCPU-minutes."]}}